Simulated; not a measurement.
{"formula": "TiTaNb2", "space_group": "F-43m", "property": "relaxed structure and formation energy", "method": {"name": "r²SCAN", "program": "dft", "known_error": "On alloys and other crystals with few anions or none in our tests, it missed measured formation enthalpies by 0.05 eV per atom and volumes by 1.5% on average. Its competing phases and elements may have used any of our builds. Put on one zero, their energies agreed within 0.13 meV per atom in nine of ten, but about one magnetic run in fifty ended in another state."}, "notes": ["A learned potential took the relaxation's first steps, and DFT finished it. No distortion of lower symmetry was looked for, except any that an order of spins or orbitals brings, so the crystal may be unstable against one.", "The values with spin–orbit coupling rest on a further run, with no atom moved and the spins started along c. All the others leave it out.", "The hull is built from a list of measured and predicted phases of these elements, in the same method. Most of those were relaxed by a learned potential and then loosely by DFT, which in a few left the potential's cell as it was.", "In our tests the cohesive energies of 22 transition metals missed by 0.4 eV per atom on average, and a compound carries its elements' errors in proportion.", "The states at the Fermi level are averaged over about 0.1 eV.", "A label such as Nb1 counts that element's sites, in the structure's order.", "The formation energy is relative to ω-Ti (lower in r²SCAN than its usual form), bcc Ta and bcc Nb.", "Our list of phases has no other structure of this formula, so none was compared.", "r²SCAN can give a metal moments that are too large, or that the real one lacks, and can choose the wrong order."], "values": {"formation_energy_eV_per_atom": 0.051, "energy_above_hull_meV_per_atom": 55, "cohesive_energy_eV_per_atom": 6.32, "band_gap_eV": 0.0, "states_at_fermi_level_per_eV_per_atom": 1.42, "unenhanced_sommerfeld_coefficient_mJ_per_K2_per_mol_of_atoms": 3.36, "density_g_per_cm3": 9.64, "volume_Å3_per_atom": 17.85, "magnetic_order": "ferromagnetic", "kind_of_order_is_decided_in_this_method": true, "net_moment_μB_per_formula_unit": 1.28, "formation_energy_with_spin_orbit_eV_per_atom": 0.048, "band_gap_with_spin_orbit_eV": 0.0, "states_at_fermi_level_with_spin_orbit_per_eV_per_atom": 1.42, "dimensions_of_bonding": 3, "is_polar": false, "nearest_neighbours_Å": {"Ta–Nb": 2.85, "Ti–Nb": 2.85, "Ti–Ta": 2.85}, "neighbours": {"Ti": "4 Ta at 2.85 Å and 10 Nb (4 at 2.85 and 6 at 3.29 Å)", "Ta": "10 Nb (4 at 2.85 and 6 at 3.29 Å) and 4 Ti at 2.85 Å", "Nb1": "4 Ta at 2.85 Å, 4 Nb at 2.85 Å and 6 Ti at 3.29 Å", "Nb2": "4 Ti at 2.85 Å, 4 Nb at 2.85 Å and 6 Ta at 3.29 Å"}, "lowest_mixture_of_other_formulas": [{"formula": "Ta2Nb3", "space_group": "C2/m", "share_of_atoms": 0.515, "formation_energy_eV_per_atom": -0.005, "structure_is_by_analogy": true}, {"formula": "Ti", "share_of_atoms": 0.25}, {"formula": "Ta3Nb13", "space_group": "Amm2", "share_of_atoms": 0.235, "formation_energy_eV_per_atom": -0.003, "structure_is_from": "Alexandria"}], "energy_above_that_mixture_meV_per_atom": 55}, "structure": {"cell": {"a": 6.586}, "sites": [["Ti", "4a", 0, 0, 0], ["Ta", "4c", 0.25, 0.25, 0.25], ["Nb", "4b", 0.5, 0.5, 0.5], ["Nb", "4d", 0.75, 0.75, 0.75]], "relaxed_in": "r²SCAN", "before_relaxation": {"source": "a calculated one from the Open Quantum Materials Database", "space_group": "F-43m", "cell": {"a": 6.586}, "sites": [["Ti", "4a", 0, 0, 0], ["Ta", "4c", 0.25, 0.25, 0.25], ["Nb", "4b", 0.5, 0.5, 0.5], ["Nb", "4d", 0.75, 0.75, 0.75]]}}, "notes_on_the_results": {"notes": ["The relaxed crystal is itself among the listed phases, one from OQMD."]}, "run_times": {"relaxation_and_ground_state": ["The learned potential PET-MAD, first guess at the structure, which DFT may not use (4 atoms): 15 s on 4 vCPUs (Intel Xeon).", "r²SCAN single point, 6 runs: from 6 s (4 atoms, 432 k-points, light settings) to 56 s (16 atoms, 128 k-points, spin-polarised, light settings) on 4 vCPUs (Intel Xeon), summing to 2.0 min.", "r²SCAN single point, 2 runs (spin-polarised): 7 s (8 atoms, 784 k-points) and 53 s (16 atoms, 1,024 k-points) on 16 vCPUs.", "r²SCAN relaxation (4 atoms, 8×8×8 k-mesh, spin-polarised, 4 steps): 15 s on 4 vCPUs (Intel Xeon).", "r²SCAN relaxation, 4 runs (spin-polarised): from 15 s (8 atoms, 256 k-points, 7 steps) to 40 s (16 atoms, 128 k-points, 6 steps) on 16 vCPUs (Intel Xeon), summing to 97 s.", "r²SCAN single point, 2 runs (spin-polarised, light settings): 85 s (8 atoms, 216 k-points) and 6.4 min (16 atoms, 128 k-points) on 4 vCPUs (Intel Xeon).", "r²SCAN single point with band energies (4 atoms, 16×16×16 k-mesh, bands at 108 k-points, spin-polarised): 50 s on 4 vCPUs (Intel Xeon).", "r²SCAN single point with density of states (4 atoms, 2,000 k-points, spin-polarised): 27 s on 4 vCPUs (Intel Xeon).", "r²SCAN+SOC single point with density of states (4 atoms, 2,000 k-points): 61 s on 16 vCPUs (Intel Xeon).", "Together these used 1.7 vCPU-hours."]}}